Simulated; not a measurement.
{"formula": "Sc3Hf2", "space_group": "C2/c", "property": "plasma frequency and Fermi velocity", "method": {"name": "r²SCAN", "program": "The DFT code and BoltzTraP2 26.3.1", "known_error": "In our tests on 28 metals, its plasma frequencies missed the measured ones by 13% in the median and were mostly too high, most of all in the magnets Fe and FeSn, at 1.7 and 2.6 times the measured."}, "notes": ["BoltzTraP2 interpolated the bands from 5612 irreducible k-points. The sums over the Fermi surface are at 300 K, without spin–orbit coupling. The plasma frequency is Drude's, unscreened. All electrons are taken to have one mean free path λ, which isn't calculated. Correlations that make electrons heavier are left out.", "These are the figures of the magnetic order that is given, and can change much with that order."], "caution": "The crystal's structure or ground state is in some doubt; see the notes after the results.", "values": {"plasma_frequency_eV": 2.38, "rms_fermi_velocity_1e5_m_per_s": 1.93, "resistivity_times_mean_free_path_1e-16_ohm_m2": 18.6, "lowest_plasma_frequency_eV": 2.1, "highest_plasma_frequency_eV": 2.62, "resistivity_times_mean_free_path_along_best_axis_1e-16_ohm_m2": 15.9, "resistivity_times_mean_free_path_along_worst_axis_1e-16_ohm_m2": 22.1, "spin_polarisation_of_current_percent": -2}, "structure": {"cell": {"a": 10.625, "b": 5.68, "c": 8.279, "beta": 110.26}, "sites": [["Sc", "4e", 0, 0.1656, 0.25], ["Sc", "8f", 0.1966, 0.1658, 0.6503], ["Hf", "8f", 0.0991, 0.3342, 0.948]], "relaxed_in": "r²SCAN", "starting_structure": "a calculated one from the Alexandria database"}, "ground_state": {"method": "r²SCAN", "program": "dft", "energy_above_hull_meV_per_atom": 41, "magnetic_order": "ferromagnetic", "kind_of_order_is_decided_in_this_method": false}, "notes_on_the_results": {"notes": ["The plasma frequency is 2.62 eV at 4° from [10−1], 2.39 at 19° from [101] and 2.10 along b, with a root mean square of 2.38.", "The resistivity times λ is 15.9 × 10⁻¹⁶ Ω m² at 2° from [10−1], 18.9 at 17° from [101] and 22.1 along b, with a harmonic mean of 18.6.", "The mean plasma frequency is 1.67 eV for the majority spin and 1.70 eV for the minority spin, which add in squares. In these sums the two spins have 0.54 and 0.83 states per eV and atom, with root-mean-square velocities of 2.16 and 1.77 × 10⁵ m/s. With one relaxation time, the current's spin polarisation is 2%, in favour of the minority spin.", "The remaining notes are on the crystal's structure and ground state.", "The magnetic order is undecided, since the lowest states are too close to rank with confidence. DFT often gives a metal weak moments that the real one lacks, so this one's may not be real.", "The moments vanish in a run with spin–orbit coupling, so the magnetic order that is given may exist only without it."]}, "run_times": {"this_property": ["r²SCAN single point with band energies, 17 runs (10 atoms, 400 k-points, spin-polarised): from 46 s (bands at 277 k-points) to 4.4 min (bands at 802 k-points) on 16 vCPUs, summing to 26 min.", "BoltzTraP2, band interpolation and Boltzmann transport, 4 runs (10 atoms, 20 bands): from 6 s (277 irreducible k-points) to 33 s (2,100 irreducible k-points) on 4 vCPUs (Intel Xeon), summing to 60 s.", "BoltzTraP2, band interpolation and Boltzmann transport (10 atoms, 20 bands, 5,612 irreducible k-points): 79 s on 32 vCPUs (Intel Xeon).", "Together these used 7.6 vCPU-hours."]}}